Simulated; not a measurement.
{"subject": "Diffusion of one Ru adatom on Mo(110) with Au in a quarter of its top layer", "series": ["Adatoms on Mo(110) with Au in a quarter of its top layer, in which the adatom changes", "Ru adatoms on Mo(110), with a solute in a quarter of its top layer, in which the solute changes"], "substrate": "The cell has Au₄Mo₆₀ and one adatom, in 10.89 × 10.89 Å at 109°, and is 22.2 Å high. It was cut from the bcc crystal (a = 3.143 Å in r²SCAN+rVV10), with close-packed rows along x, and its lowest 32 atoms are held. The added element's arrangement is a chosen model, p(2×2), and wasn't compared with others, such as mixed, clustered or misfitted ones. The clean slab was relaxed in each semilocal method, also from one random shake, which found nothing lower by over 0.02 eV. No other reconstruction was tried, whatever the real face does.", "method": {"r²SCAN+rVV10": "Plane-wave PAW in the DFT code, with a cutoff of 450 eV (the middle of a smooth one), 3 × 3 k-points centred on Γ, Gaussian smearing of 0.15 eV extrapolated to zero, and a dipole correction. Spin is collinear, with a free moment. Each site and saddle is converged to 0.03 eV/Å on DFT's own forces, and each saddle's DFT curvature along its path is negative or nearly zero, unless a doubt says otherwise. Forces had an SCF tolerance of 1e-6 eV an atom, which is looser than the default. Each energy had the default, and the program's search for lower electronic states.", "PBEsol": "Converged in the same way at its own lattice constant (-0.4%), with a cutoff of 420 eV. Its points began at r²SCAN+rVV10's, and it had no search of its own for other sites or paths.", "RPBE": "Converged in the same way at its own lattice constant (+1.0%), with a cutoff of 420 eV. Its points began at r²SCAN+rVV10's, and it had no search of its own for other sites or paths.", "search": "The learned potential PET-MAD-S v1.6.0 and then PET-OMat-S v1.0.0, corrected to this case's 34 r²SCAN+rVV10 points, proposed the structures. From 14 unlike places it found 2 sites and traced 4 paths between sites, and 5 exchanges with one surface atom, of which DFT followed the lowest if it came within about 0.6 eV of the hops. Every energy here is DFT's, but which sites a saddle joins, and the stability of each point in other directions, rest on that corrected potential.", "left_out": "The energies have no zero-point or thermal part, and no spin–orbit coupling. The cell is neutral, and the surface has no defects but those named."}, "known_errors": ["No measurement on a strained, capped, alloyed or partly covered metal was compared. Against 87 measured barriers on flat faces, mostly of metals, r²SCAN+rVV10's median error is 26% (0.08 eV), more often too high than too low, which misses our mark of 20%. Between cases that share an adatom or a substrate and differ by over 0.1 eV, it has the right order in 169 of 186 pairs, with a mean error of 47% of the mean difference. The measurements have errors too, and those of different laboratories sometimes differ severalfold. On the 67 that all three have, the median errors are 25% in r²SCAN+rVV10, 26% in PBEsol and 19% in RPBE.", "Against 26 measured adsorption energies of metal atoms, nearly all on metals, r²SCAN+rVV10's median error is 26% (0.53 eV; always guessing the measured median gives 15%), and it binds too strongly in 21. That misses our mark of 10%.", "A harder search from other starts, begun on another potential, was made for 24 random cases of this sort. It changed none of 31 barriers by over 0.03 eV, and 2 more had a value in only one of the searches. Rearranged structures are only met by chance, and it met one over 0.1 eV below the usual search's lowest in 1 of those cases. In one its lowest site was 1.6 eV (20%) higher.", "In 15 random cases on flat metals, two more layers with a finer k-mesh and more vacuum changed barriers by a mean of 0.01 eV (2% of their mean size) and at most 0.03 eV, and adsorption energies by a mean of 0.04 eV (1% or less of their mean size) and at most 0.14 eV. In 1 case the larger cell gave no barrier. In one more the two cells' lowest sites were unlike structures, 2.8 eV apart.", "In 11 random cases on flat metals, a wider cell changed barriers by a mean of 0.01 eV (3% of their mean size) and at most 0.07 eV, and adsorption energies by a mean of 0.04 eV (1% of their mean size) and at most 0.11 eV. In one more the two cells' lowest sites were unlike structures, 1.1 eV apart."], "meanings": "An adsorption energy is from the clean slab and the free atom, and is negative where the atom binds. A barrier for hopping is the highest saddle on the lowest route that was found from the adatom's lowest site to a copy of it, less that site's energy. A structure counts as rearranged, and not as a site, if an atom of the slab has left its place, or if the adatom lies over 2 Å below where it would touch the slab from above (by covalent radii). In an exchange the adatom takes a surface atom's place, and that atom becomes the adatom. Its barrier also counts from the lowest site.", "energies_eV": {"barrier for hopping, in the easiest direction": {"r²SCAN+rVV10": 1.457, "PBEsol": 1.447, "RPBE": 1.359}, "barrier for exchange with a surface atom": {"r²SCAN+rVV10": 0.799, "PBEsol": 0.804, "RPBE": 0.687}, "adsorption energy": {"r²SCAN+rVV10": -6.104, "PBEsol": -7.081, "RPBE": -5.628}}, "agreement_between_methods": ["The barrier for hopping spans 0.098 eV among these 3 methods, or 7% of their mean size.", "The adsorption energy spans 1.453 eV among these 3 methods, or 23% of their mean size.", "Of the easiest hop and exchange, exchange is lower in r²SCAN+rVV10, PBEsol and RPBE.", "They agree on the sign of each energy that more than one of them gives."], "rates_per_second": {"about": "At 25, 100, 250 and 400 °C, for crossing one copy of that saddle from the site that its barrier counts from, by transition-state theory with no tunnelling or recrossing. Every method takes r²SCAN+rVV10's prefactors, which treat the adatom alone, on a held slab, as a quantum harmonic oscillator. The prefactors haven't been checked against measurements, and an error of 0.1 eV in a barrier changes a rate 49-fold at 25 °C and 5.6-fold at 400 °C.", "hopping, in the easiest direction": {"prefactor": "2.0e12, 2.0e12, 2.0e12, 2.0e12 (from vibrations of 3.0, 3.2 and 6.7 THz at the site, and 4.8 and 6.6 THz across the saddle)", "r²SCAN+rVV10": "4.8e-13, 4.3e-8, 1.9e-2, 2.5e1", "PBEsol": "7.1e-13, 5.9e-8, 2.4e-2, 3.0e1", "RPBE": "2.2e-11, 9.0e-7, 1.7e-1, 1.4e2", "fastest_over_slowest": "45, 21, 8.8, 5.4"}, "exchange with a surface atom": {"prefactor": "2.0e12, 2.0e12, 2.0e12, 2.0e12 (assumed to be that for hopping in the easiest direction, so these rates may be tenfold off or more)", "r²SCAN+rVV10": "6.4e-2, 3.3e1, 4.1e4, 2.1e6", "PBEsol": "5.2e-2, 2.8e1, 3.7e4, 2.0e6", "RPBE": "5.0e0, 1.1e3, 4.9e5, 1.5e7", "fastest_over_slowest": "95, 38, 13, 7.5"}}, "routes_in_r²SCAN+rVV10": {"barrier for hopping, in the easiest direction": "Routes of this height span the whole plane. On the corrected potential one of them has 2 moves, of 3.2 and 2.3 Å, and advances by (5.5, 0.0) Å.", "barrier for exchange with a surface atom": "On the corrected potential the Au atom that is pushed out ends 3.4 Å from where the adatom was."}, "sites_and_saddles_in_r²SCAN+rVV10": {"lowest site": {"place": "0.4 Å from a long bridge (the lattice's own site)", "nearest_neighbours_A": "2 Mo at 2.38, 1 Mo at 2.60", "height_over_the_clean_slab's_outermost_atom_A": 1.37, "most_displaced_atom_of_the_slab": "Au, by 0.34 Å", "adatom's_Bader_charge_e": -0.47, "adatom's_Hirshfeld_moment_muB": 0.0, "change_in_the_work_function_eV": -0.23, "atoms_around_the_adatom_A": "Ru 0.00 0.00 0.00; Mo -1.25 -1.07 -1.73; Mo 0.59 1.53 -1.73; Mo 1.60 -1.13 -1.71; Au -2.12 1.49 -1.03; Mo -0.32 0.22 -3.85; Au 3.37 1.58 -1.43; Au -0.36 -3.71 -1.44"}, "saddle of the hop": {"energy_over_the_lowest_site_eV": 1.457, "nearest_neighbours_A": "1 Mo at 2.19", "height_over_the_clean_slab's_outermost_atom_A": 1.3, "most_displaced_atom_of_the_slab": "Au, by 0.82 Å", "adatom's_Bader_charge_e": -0.31, "adatom's_Hirshfeld_moment_muB": 0.0, "change_in_the_work_function_eV": -0.2, "adatom's_rough_share_of_the_motion_along_the_path": 0.89, "atoms_around_the_adatom_A": "Ru 0.00 0.00 0.00; Mo 1.43 -0.03 -1.66; Au -2.16 -0.11 -1.34; Mo -0.47 -2.26 -1.60; Mo 0.46 2.50 -1.65; Mo -2.17 2.61 -1.67; Mo 2.23 -2.68 -1.65; Au 3.81 -0.48 -0.66; Mo -0.44 1.21 -3.76; Mo 0.43 -1.33 -3.81"}, "saddle of the exchange": {"energy_over_the_lowest_site_eV": 0.799, "nearest_neighbours_A": "1 Mo at 2.38, 1 Mo at 2.46, 1 Mo at 2.47, 1 Au at 2.61", "height_over_the_clean_slab's_outermost_atom_A": 0.98, "most_displaced_atom_of_the_slab": "Au, by 1.67 Å, with its neighbours 1 Ru at 2.61, 1 Mo at 2.69, 2 Mo at 2.72 Å", "adatom's_Bader_charge_e": -0.49, "adatom's_Hirshfeld_moment_muB": 0.23, "cell's_moment_muB": 0.22, "change_in_the_work_function_eV": -0.06, "adatom's_rough_share_of_the_motion_along_the_path": 0.4, "atoms_around_the_adatom_A": "Ru 0.00 0.00 0.00; Mo -1.13 -1.60 -1.35; Mo 1.72 -1.13 -1.35; Mo -1.65 1.25 -1.35; Au 1.50 2.12 0.25; Mo -0.07 -0.09 -3.47; Mo 3.50 1.23 -1.35; Mo -0.01 3.72 -1.35"}, "end of the exchange": {"nearest_neighbours_A": "1 Mo at 2.55, 2 Mo at 2.63, 1 Mo at 2.66, 2 Mo at 2.68, 1 Au at 2.70, 2 Mo at 2.98", "height_over_the_clean_slab's_outermost_atom_A": -0.47, "most_displaced_atom_of_the_slab": "Au, by 2.26 Å, with its neighbours 1 Mo at 2.67, 1 Ru at 2.70, 2 Mo at 2.90 Å", "place": "in the place of the atom that it pushed out", "adatom's_Bader_charge_e": -0.68, "adatom's_Hirshfeld_moment_muB": 0.0, "change_in_the_work_function_eV": -0.14, "atoms_around_the_adatom_A": "Ru 0.00 0.00 0.00; Mo -0.87 -1.22 -2.06; Mo 0.96 -2.45 0.09; Mo -2.63 0.09 0.09; Mo 1.00 1.41 -2.03; Mo 2.67 0.10 0.14; Mo -0.80 2.56 0.14; Au 0.97 1.38 2.10; Mo 1.85 -1.16 -2.02; Mo -1.72 1.36 -2.02; Mo -1.78 -2.52 0.06; Mo 1.97 2.79 0.07"}, "other site 1": {"energy_over_the_lowest_site_eV": 0.177, "place": "0.3 Å from a long bridge (the lattice's own site)", "nearest_neighbours_A": "1 Mo at 2.32, 2 Mo at 2.57, 1 Au at 2.58", "height_over_the_clean_slab's_outermost_atom_A": 1.3, "most_displaced_atom_of_the_slab": "Au, by 0.61 Å", "adatom's_Bader_charge_e": -0.44, "adatom's_Hirshfeld_moment_muB": 0.0, "change_in_the_work_function_eV": -0.22, "atoms_around_the_adatom_A": "Ru 0.00 0.00 0.00; Mo -0.92 -1.31 -1.68; Mo -1.35 1.47 -1.62; Mo 1.84 -0.79 -1.62; Au 1.37 1.93 -1.02; Mo 0.13 0.18 -3.81; Mo -3.57 -1.16 -1.69; Mo 0.10 -3.75 -1.69"}}, "clean_surface": {"work_function_eV": {"r²SCAN+rVV10": 4.82, "PBEsol": 4.83, "RPBE": 4.59}, "top_layer's_d_band_centre_from_the_Fermi_level_eV": {"r²SCAN+rVV10": {"Au": -4.2, "Mo": -0.22}}}, "free_atom": {"moment_muB": {"r²SCAN+rVV10": 4.0, "PBEsol": 4.0, "RPBE": 4.0}}, "run_times": ["r²SCAN+rVV10 relaxation of a bulk metal in the DFT code (1 atoms): 9 s on 8 vCPUs (AMD EPYC).", "r²SCAN+rVV10 relaxation of a clean slab (64 atoms): 414 s on 16 vCPUs (AMD EPYC).", "search for sites and paths on the learned potential PET-MAD-S v1.6.0 (65 atoms): 501 s on 8 vCPUs (AMD EPYC).", "r²SCAN+rVV10 single points that steer the search in the DFT code, 10 runs (65 atoms): 251 to 921 s each on 16 vCPUs (AMD EPYC, Intel Xeon, Intel Xeon 6975P-C).", "search for sites and paths on the learned potential PET-OMat-S v1.0.0, corrected to the DFT points so far, 3 runs (65 atoms): 325 to 593 s each on 8 vCPUs (AMD EPYC, Intel Xeon).", "r²SCAN+rVV10 points that settle a minimum, and its search for lower states, in the DFT code, 3 runs (65 atoms): 777 to 1,158 s each on 16 vCPUs (Intel Xeon, Intel Xeon 6975P-C).", "r²SCAN+rVV10 points that settle a saddle, and its search for lower states, in the DFT code, 2 runs (65 atoms): 685 to 938 s each on 16 vCPUs (AMD EPYC).", "r²SCAN+rVV10 single point of a clean slab, with the search for lower states, in the DFT code (64 atoms): 971 s on 16 vCPUs (Intel Xeon).", "r²SCAN+rVV10 states of a free atom in the DFT code (1 atoms): 40 s on 8 vCPUs (AMD EPYC).", "r²SCAN+rVV10 single points for the adatom's vibrations in the DFT code, 2 runs (65 atoms): 344 to 589 s each on 16 vCPUs (Intel Xeon).", "PBEsol relaxation of a bulk metal in the DFT code (1 atoms): 7 s on 8 vCPUs (AMD EPYC).", "PBEsol relaxation of a clean slab, 2 runs (64 atoms): 23 to 545 s each on 16 vCPUs (AMD EPYC, Intel Xeon).", "PBEsol single point of a clean slab, with the search for lower states, in the DFT code (64 atoms): 478 s on 16 vCPUs (Intel Xeon).", "PBEsol states of a free atom in the DFT code (1 atoms): 14 s on 8 vCPUs (AMD EPYC).", "PBEsol points that settle a minimum, and its search for lower states, in the DFT code, 2 runs (65 atoms): 451 to 519 s each on 16 vCPUs (Intel Xeon, Intel Xeon 6975P-C).", "PBEsol points that settle a saddle, and its search for lower states, in the DFT code, 2 runs (65 atoms): 429 to 677 s each on 16 vCPUs (AMD EPYC, Intel Xeon 6975P-C).", "RPBE relaxation of a bulk metal in the DFT code (1 atoms): 7 s on 8 vCPUs (AMD EPYC).", "RPBE relaxation of a clean slab, 2 runs (64 atoms): 71 to 388 s each on 16 vCPUs (Intel Xeon).", "RPBE single point of a clean slab, with the search for lower states, in the DFT code (64 atoms): 458 s on 16 vCPUs (Intel Xeon).", "RPBE states of a free atom in the DFT code (1 atoms): 16 s on 8 vCPUs (AMD EPYC).", "RPBE points that settle a minimum, and its search for lower states, in the DFT code, 2 runs (65 atoms): 339 to 624 s each on 16 vCPUs (AMD EPYC, Intel Xeon).", "RPBE points that settle a saddle, and its search for lower states, in the DFT code, 2 runs (65 atoms): 473 to 1,596 s each on 16 vCPUs (AMD EPYC, Intel Xeon)."]}